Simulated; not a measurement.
{"formula": "Rb3Mn2GeCl9", "space_group": "P-3m1", "property": "magnetic ground state among collinear orders", "method": {"name": "r²SCAN+U+rVV10 (U = 1.7 eV on Mn)", "program": "dft", "known_error": "On oxides and halides with a U in our tests, it told rightly whether a magnet has a net moment or is an antiferromagnet in 158 of 184, missed measured ordered moments by 0.3 μB on average, and gave an order to 10 of 11 that really have none. Its competing phases and elements may have used any of our builds. Put on one zero, their energies agreed within 0.13 meV per atom in nine of ten, but about one magnetic run in fifty ended in another state."}, "notes": ["The moments are spins alone, and a site's is that within a sphere whose radius is about 0.4 of its atom's shortest bond.", "In our tests on five chlorides and bromides, the gap in r²SCAN with a U was up to 1.5 eV too narrow."], "caution": "Some of these results are doubtful; see the notes after them.", "values": {"magnetic_order": "antiferromagnetic", "kind_of_order_is_decided_in_this_method": true, "net_moment_μB_per_formula_unit": 0.0, "site_moments_μB": {"Mn": [4.44, -4.44]}, "list_of_orders": [{"order": "the ground state's order (spins opposed in all of the Mn–Mn pairs at 5.04 Å and all at 7.27 Å)", "energy_meV_per_magnetic_atom": -20}, {"order": "spins opposed in all of the Mn–Mn pairs at 5.04 Å and none at 7.27 Å", "energy_meV_per_magnetic_atom": -16.9}, {"order": "spins opposed in 2/3 of the Mn–Mn pairs at 5.04 Å and 1/3 at 7.27 Å", "energy_meV_per_magnetic_atom": -14.8}, {"order": "spins opposed in 2/3 of the Mn–Mn pairs at 5.04 Å and 2/3 at 7.27 Å", "energy_meV_per_magnetic_atom": -11.3}, {"order": "parallel spins", "energy_meV_per_magnetic_atom": 0}]}, "structure": {"cell": {"a": 7.197, "c": 8.822}, "sites": [["Rb", "1a", 0, 0, 0], ["Rb", "2d", "1/3", "2/3", 0.3335], ["Mn", "2d", "1/3", "2/3", 0.8384], ["Ge", "1b", 0, 0, 0.5], ["Cl", "3e", 0.5, 0, 0], ["Cl", "6i", 0.1702, 0.8298, 0.6719]], "relaxed_in": "r²SCAN+U+rVV10 (U = 1.7 eV on Mn)", "starting_structure": "a calculated one from the Alexandria database"}, "ground_state": {"method": "r²SCAN+U+rVV10", "program": "dft", "energy_above_hull_meV_per_atom": 22}, "notes_on_the_results": {"notes": ["By their coarse meshes of k-points, the list's energies can be several meV off.", "Spins are opposed in all of the Mn–Mn pairs at 5.04 Å and in none at 7.20 Å. The spins form alternating (001) layers, 2.9 to 6.0 Å apart. The pairs that Cl bridges at over 140° are Mn–Cl–Mn at 5.04 Å (180°), all opposed.", "This is the lowest state found from eight collinear starts. The list's distances and energies, per Mn, are from rougher runs with fewer k-points, on the structure relaxed from parallel spins. With the full k-points, and relaxed only where that promised a gain, this state lies 20 meV per Mn below parallel spins. Relaxing this order promised next to no gain, so its structure is the one to which the parallel start relaxed. The list leaves out further states, from −9.3 up."]}}